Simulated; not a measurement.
{"formula": "Nb2Se3", "space_group": "C2/m", "property": "one free layer's structure and bands, and the energy to peel it off the crystal", "method": {"name": "r²SCAN+rVV10", "program": "dft", "known_error": "In our tests its exfoliation energies lay within the wide scatter of measurements for three crystals and 35% under the one measurement for a fourth, and of gapless layers only graphene has been compared, whose work function it put 0.3 eV too low."}, "notes": ["The layer's values leave out spin–orbit coupling.", "The shortest contact between the crystal's layers is Se–Se.", "The layer was relaxed with about 14 Å of vacuum between its images, keeping its symmetry, and wasn't tested for distortions or unstable vibrations. Its cell is converged to about 0.3% by its stress, with any steps made between relaxations in fixed cells.", "The space group and the ground state are the bulk crystal's, as are the sizes of the errors in the later notes, though their warnings about the method hold for the layer too."], "caution": "Some of these results are doubtful; see the notes after them.", "values": {"exfoliation_energy_meV_per_Å2": 21.3, "exfoliation_energy_meV_per_atom": 72, "layer_band_gap_eV": 0.0, "layer_states_at_fermi_level_per_eV_per_atom": 0.07, "layer_band_overlap_eV": 0.04, "layer_work_function_eV": 5.16, "layer_magnetic_order": "none", "layer_thickness_between_outermost_nuclei_Å": 4.7, "layer_strain_when_freed_percent": 0.0, "layer_spacing_in_the_crystal_Å": 6.7, "shortest_contact_between_layers_Å": 3.6}, "structure": {"free_layer": {"layer_group_in_its_standard_setting": "c2/m11", "cell": {"a": 3.352, "b": 10.144, "gamma": 99.51}, "columns": ["element", "x", "y", "height_Å"], "atoms": [["Nb", 0.3022, 0.6045, -0.709], ["Nb", 0.9301, 0.8602, -0.234], ["Nb", 0.0699, 0.1398, 0.234], ["Nb", 0.6978, 0.3955, 0.709], ["Se", 0.8542, 0.7084, -2.352], ["Se", 0.5127, 0.0253, -1.565], ["Se", 0.1748, 0.3496, -1.246], ["Se", 0.8252, 0.6504, 1.246], ["Se", 0.4873, 0.9747, 1.565], ["Se", 0.1458, 0.2916, 2.352]], "relaxed_in": "r²SCAN+rVV10"}, "bulk_crystal": {"cell": {"a": 13.403, "b": 3.352, "c": 11.928, "beta": 123.01}, "sites": [["Nb", "4i", 0.0864, 0, 0.1396], ["Nb", "4i", 0.2507, 0, 0.6058], ["Se", "4i", 0.0828, 0, 0.3527], ["Se", "4i", 0.3183, 0, 0.2869], ["Se", "4i", 0.3967, 0, 0.0273]], "relaxed_in": "r²SCAN+rVV10", "starting_structure": "a calculated one from the Alexandria database"}}, "ground_state": {"method": "r²SCAN+rVV10", "program": "dft", "energy_above_hull_meV_per_atom": 91, "magnetic_order": "none"}, "notes_on_the_results": {"notes": ["The layer's bands overlap only slightly, and the method makes gaps too narrow, so the real layer may have one.", "The remaining notes are on the crystal's structure and ground state.", "Another structure of this formula, a measured one (COD 2107255) in space group P2_1/m, lies 62 meV per atom below the crystal."]}, "run_times": {"this_property": ["r²SCAN+rVV10 single point, 12 runs (10 atoms): from 12 s (102 k-points, cell with vacuum) to 45 s (1,020 k-points) on 16 vCPUs (AMD EPYC), summing to 6.7 min.", "r²SCAN+rVV10 relaxation in a fixed cell, 4 runs (10 atoms, 102 k-points, cell with vacuum): from 19 s to 31 s (both of those: 5 steps) on 16 vCPUs (AMD EPYC), summing to 97 s.", "r²SCAN+rVV10 single point with band energies, 3 runs (10 atoms, 102 k-points, cell with vacuum): from 17 s (bands at 25 k-points) to 25 s (bands at 97 k-points) on 16 vCPUs (AMD EPYC), summing to 59 s.", "Together these used 2.5 vCPU-hours."]}}